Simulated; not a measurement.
{"formula": "Cs2Pd4U6S17", "space_group": "P4/mnc", "property": "band gap", "method": {"name": "HSE06, without phonons or spin–orbit coupling", "program": "dft", "known_error": "We have no test on such magnets, and in our tests on four magnetic dioxides of actinides HSE06 missed the measured gap by 0.3 eV on average."}, "notes": ["The least direct gap is taken within one spin.", "Spin–orbit coupling, which is left out, splits a partly filled f shell, and may change this gap markedly.", "The remaining notes are on the crystal's structure and ground state.", "A partly filled 5f shell has several states in r²SCAN, and a calculation can end in one that is up to 0.1 eV per atom above the lowest, with another gap and another ranking of the magnetic orders.", "The ground state's moments on uranium are the spins alone, without the orbital moments that spin–orbit coupling brings. The real moments on uranium, and their order, may be quite different, or they may vanish.", "r²SCAN puts the filled 5f levels of uranium too high and the empty ones too low, so the real gap may be much wider than r²SCAN's.", "r²SCAN can choose the wrong magnetic order, or give one to a crystal that really has none."], "caution": "The crystal's structure or ground state is in some doubt; see the notes after the results.", "values": {"band_gap_eV": 1.7, "gap_type": "indirect, but nearly direct", "valence_top_at": "Γ", "conduction_bottom_at": "M", "least_direct_gap_eV": 1.72, "least_direct_gap_at": "M", "band_gap_with_spin_orbit_eV": null}, "structure": {"cell": {"a": 10.49, "c": 12.917}, "sites": [["Cs", "4e", 0, 0, 0.287], ["Pd", "8h", 0.1426, 0.4311, 0], ["U", "4d", 0, 0.5, 0.25], ["U", "8h", 0.1177, 0.7596, 0], ["S", "2a", 0, 0, 0], ["S", "16i", 0.0772, 0.7015, 0.3708], ["S", "16i", 0.0919, 0.2788, 0.1294]], "relaxed_in": "r²SCAN", "starting_structure": "a calculated one from the Materials Project"}, "ground_state": {"method": "r²SCAN", "program": "dft", "energy_above_hull_meV_per_atom": 0, "band_gap_eV": 0.23, "band_gap_with_spin_orbit_eV": 0.23, "magnetic_order": "ferromagnetic"}, "notes_on_the_results": {"notes": ["Both edges belong to the majority spin.", "HSE06 with spin–orbit coupling isn't set up here for magnets. The change that the coupling makes in r²SCAN would leave a gap of 1.69 eV, but what it does to this partly filled shell there needn't hold in HSE06.", "The remaining notes are on the crystal's structure and ground state.", "The ground state's band edges weren't searched for again with spin–orbit coupling, so its gap with that may be too wide."]}, "run_times": {"this_property": ["HSE06 single point with band energies, 2 runs (58 atoms, 4 k-points, bands at 1 k-point, spin-polarised): 46 min to 1.9 h each on 32 vCPUs.", "PBEsol+U single point, with its SCF unconverged (58 atoms, 2 k-points, spin-polarised): 8.8 min on 4 vCPUs (Intel Xeon).", "PBEsol+U single point (58 atoms, 2 k-points, spin-polarised): 15 min on 16 vCPUs (Intel Xeon).", "PBEsol+U search for the lowest filling of the orbitals, with its SCF unconverged (58 atoms, 2 k-points, spin-polarised, light settings): 13 min on 4 vCPUs (Intel Xeon).", "Together these used 91 vCPU-hours."]}}